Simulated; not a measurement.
{"material": "amorphous Ge₂₃In₁₈Se₅₂Te₇", "family": "selector and phase-change alloys", "design": {"base": "Se", "second": "Te", "second_percent": 7, "third": "In", "third_percent": 18, "fourth": "Ge", "fourth_percent": 23}, "nominal_atomic_percent": {"Ge": 23.0, "In": 18.0, "Se": 52.0, "Te": 7.0}, "method": "One cell of this glass, which learned potentials quenched from the melt and DFT then relaxed. One cell's values scatter about the glass's. The melts were cooled under a load, which was chosen to bring six trial glasses near their measured densities. So fast a quench leaves more disorder than a real glass has, and the composition may really crystallise or unmix. VASP then calculated the cells in r²SCAN+rVV10 at one k-point, without spin. A cell counts as relaxed if no force is over 0.15 eV/Å. A learned potential proposes how the ions follow a strain or a field, and directions in which it slides are pinned. That can leave one cell's modulus a fifth too high. The moduli are Voigt's averages, an upper bound. Neighbours are counted within 0.4 Å of the sum of their covalent radii but not across four-membered rings, and their means are over the atoms. The mean bond length averages each kind of bond's median. The formation energy is from the elements' crystals and molecules, whose runs had their own cutoff and k-meshes, with no correction. The electrons' responses are plain r²SCAN's. The spectrum is of independent electrons on a finer mesh, with the empty bands raised by HSE06's shift. Tauc's line is fitted where α is 100,000 to 400,000 per cm. The index is at 1550 nm, from that spectrum alone. The index leaves out the defects' absorption, below the Tauc gap or under 0.25 eV in r²SCAN. A nearly gapless cell's index can be a fifth from the others'.", "check_against_measurements": {"summary": "Against measurements on chalcogenide films and glasses, this method's mean error, and its root-mean-square error in a change, were: density 3% low and 4% (32 cases, and 1 with no value); Young's modulus 14% low and 20% (32 cases); index 7% high and 11% (18 cases); dielectric constant κ 4% high and 24% (8 cases, and 2 with no value); Tauc gap 22% low and 29% (27 cases). Over amorphous materials of all sorts, they were 1% high and 2% for 50 bond lengths, and 1% high and 13% for 53 coordination numbers. Between like materials the Tauc gap did no better than predicting no change. There were too few cases to judge dielectric constant κ. No formation energy or thermal conductivity was compared.", "properties": {"density": {"bar": "met", "least_change_taken_as_resolved": "10%"}, "Young's modulus": {"bar": "missed, with an error in a change of 20%, against a bar of 13% and 44% for predicting no change", "least_change_taken_as_resolved": "22%"}, "refractive index": {"bar": "missed, with an error in a change of 11%, against a bar of 3.5% and 22% for predicting no change", "least_change_taken_as_resolved": "13%"}, "mean bond length": {"bar": "missed, with an error in a change of 2.7% among films, against a bar of 2% and 22% for predicting no change", "least_change_taken_as_resolved": "4%"}, "mean coordination number": {"bar": "missed, with an error in a change of 13% (15% among films), against a bar of 10% and 69% for predicting no change", "least_change_taken_as_resolved": "17%"}}, "failed": {"Tauc gap, between like materials": "an error in a change of 29%, against a bar of 9% and 24% for predicting no change"}}, "atoms_in_the_cell": {"Ge": 23, "In": 18, "Se": 52, "Te": 7}, "density_g_per_cm3": 5.123, "youngs_modulus_gpa": 28.51, "mean_coordination": 3.18, "mean_bond_length_angstrom": 2.588, "formation_energy_ev_per_atom": -0.333, "bulk_modulus_gpa": 22.823, "shear_modulus_gpa": 11.035, "failures": [], "structure_from_the_learned_potential": {"cubic_cell_side_angstrom": 14.069, "positions_angstrom": {"Ge": [[9.445, 4.593, 1.165], [9.421, 1.091, 1.713], [6.771, 0.381, 4.193], [0.716, 8.552, 6.911], [3.896, 7.339, 6.458], [4.46, 13.039, 8.878], [10.307, 9.423, 0.552], [4.83, 7.463, 11.367], [1.765, 2.45, 1.321], [4.665, 2.77, 10.486], [4.401, 10.512, 7.391], [6.492, 4.348, 3.088], [1.856, 11.347, 12.712], [5.064, 10.842, 1.253], [5.701, 5.257, 8.964], [9.452, 11.725, 0.023], [2.879, 9.804, 3.941], [14.051, 7.347, 13.778], [7.351, 3.559, 12.785], [13.833, 11.103, 4.676], [7.937, 11.951, 6.898], [10.531, 3.404, 4.54], [10.541, 2.338, 11.745]], "In": [[2.454, 13.309, 2.598], [3.268, 5.748, 0.667], [5.485, 13.716, 12.861], [10.779, 6.092, 6.492], [1.519, 1.706, 7.99], [14.049, 1.345, 4.055], [11.684, 3.776, 8.967], [7.95, 10.556, 10.609], [8.426, 8.62, 3.887], [11.68, 10.162, 11.259], [13.073, 4.532, 12.659], [7.001, 8.029, 14.0], [10.322, 12.289, 3.688], [3.39, 2.839, 4.288], [13.823, 4.707, 5.932], [13.288, 0.822, 10.58], [0.753, 11.844, 9.548], [10.942, 9.811, 7.652]], "Se": [[4.344, 5.373, 3.115], [7.997, 11.318, 4.56], [7.304, 2.97, 1.308], [13.972, 13.762, 8.073], [5.529, 5.941, 13.414], [6.314, 8.796, 2.287], [8.493, 5.649, 3.364], [10.8, 1.167, 9.713], [1.919, 7.102, 5.116], [1.732, 10.896, 6.076], [10.741, 9.341, 2.854], [13.832, 12.678, 11.893], [9.903, 12.145, 11.773], [13.249, 9.81, 9.21], [1.876, 3.804, 13.479], [0.294, 0.553, 1.501], [12.508, 1.944, 13.025], [12.928, 6.1, 8.018], [4.469, 11.861, 3.451], [3.913, 1.626, 1.931], [3.137, 13.103, 13.841], [6.161, 2.808, 4.911], [9.268, 0.715, 4.259], [9.652, 3.949, 7.379], [6.653, 3.07, 9.234], [5.556, 5.635, 6.606], [1.016, 3.776, 3.123], [2.222, 0.421, 5.081], [5.1, 2.371, 12.802], [10.625, 4.673, 11.316], [3.182, 0.974, 9.968], [6.853, 10.187, 8.142], [3.623, 4.902, 10.154], [12.49, 13.003, 5.008], [5.065, 9.111, 5.387], [6.881, 6.909, 10.101], [12.687, 5.818, 0.828], [11.139, 2.908, 2.004], [0.683, 11.082, 2.53], [0.262, 6.585, 11.587], [12.018, 5.655, 4.253], [9.868, 8.744, 10.024], [3.084, 11.322, 10.504], [10.082, 12.256, 7.781], [12.52, 2.313, 5.889], [0.105, 3.166, 9.825], [9.472, 7.508, 13.594], [6.064, 9.748, 12.255], [11.103, 12.964, 1.216], [1.971, 7.972, 0.838], [8.682, 1.426, 12.778], [12.602, 9.201, 5.453]], "Te": [[12.83, 9.768, 13.795], [8.876, 8.03, 6.599], [6.659, 13.34, 10.407], [7.133, 12.73, 0.976], [3.272, 8.399, 8.714], [2.385, 3.988, 6.73], [6.641, 0.105, 6.915]]}}, "structure_relaxed_by_dft": {"cubic_cell_side_angstrom": 14.148, "positions_angstrom": {"Ge": [[9.447, 4.547, 1.22], [9.484, 0.955, 1.76], [6.882, 0.205, 4.359], [0.709, 8.556, 6.914], [3.884, 7.343, 6.523], [4.849, 13.075, 8.929], [10.361, 9.627, 0.438], [4.948, 7.776, 11.459], [1.657, 2.471, 1.334], [4.726, 2.796, 10.516], [4.455, 10.587, 7.316], [6.438, 4.345, 3.059], [1.887, 11.383, 12.754], [5.113, 11.238, 1.335], [5.72, 5.354, 9.067], [9.18, 11.837, 14.003], [2.879, 9.811, 3.941], [14.129, 7.39, 13.853], [7.319, 3.642, 12.877], [13.909, 11.085, 4.664], [8.094, 12.005, 6.974], [10.509, 3.361, 4.551], [10.598, 2.359, 11.841]], "In": [[2.401, 13.395, 2.591], [3.289, 5.769, 0.593], [5.605, 13.823, 13.011], [10.699, 6.085, 6.526], [1.588, 1.669, 7.985], [14.025, 1.335, 4.087], [11.729, 3.805, 9.043], [8.25, 10.71, 10.613], [8.464, 8.629, 3.822], [11.857, 10.065, 11.281], [13.163, 4.559, 12.725], [7.156, 8.133, 14.1], [10.378, 12.217, 3.601], [3.337, 2.858, 4.287], [13.752, 4.661, 5.983], [13.359, 0.822, 10.607], [0.815, 11.905, 9.615], [11.097, 9.763, 7.687]], "Se": [[4.294, 5.379, 3.087], [8.009, 11.386, 4.651], [7.261, 3.016, 1.272], [14.063, 13.819, 8.126], [5.582, 6.079, 13.44], [6.401, 9.027, 2.255], [8.436, 5.631, 3.418], [10.842, 1.199, 9.786], [1.917, 7.049, 5.167], [1.708, 10.898, 6.087], [10.763, 9.471, 2.83], [13.966, 12.77, 11.936], [10.253, 12.129, 11.725], [13.458, 9.799, 9.223], [1.83, 3.811, 13.548], [0.197, 0.555, 1.515], [12.598, 1.952, 13.075], [12.887, 6.139, 8.052], [4.332, 11.909, 3.638], [3.807, 1.624, 1.904], [3.182, 13.074, 13.958], [6.111, 2.749, 4.831], [9.384, 0.614, 4.349], [9.661, 3.901, 7.44], [6.768, 3.202, 9.376], [5.491, 5.572, 6.701], [0.925, 3.779, 3.162], [2.168, 0.468, 5.116], [5.073, 2.386, 12.829], [10.687, 4.707, 11.406], [3.375, 0.924, 9.863], [6.911, 10.348, 8.252], [3.654, 4.903, 10.232], [12.543, 12.969, 4.982], [5.065, 9.05, 5.375], [6.909, 7.061, 10.115], [12.804, 5.832, 0.84], [11.178, 2.881, 2.06], [0.705, 11.115, 2.518], [0.292, 6.611, 11.657], [11.97, 5.632, 4.282], [10.007, 8.681, 10.016], [3.177, 11.4, 10.559], [10.263, 12.241, 7.807], [12.451, 2.261, 5.937], [0.123, 3.158, 9.836], [9.618, 7.504, 13.793], [6.308, 9.903, 12.319], [10.998, 13.022, 1.145], [2.0, 7.994, 0.826], [8.771, 1.504, 12.975], [12.732, 9.123, 5.41]], "Te": [[12.965, 9.798, 13.851], [8.883, 8.136, 6.569], [6.932, 13.575, 10.554], [6.706, 13.452, 1.416], [3.271, 8.538, 8.735], [2.279, 4.049, 6.748], [6.942, 0.163, 7.209]]}}, "run_times": ["melt and quench on a learned NEP in LAMMPS, and an anneal on PET-MAD-S 1.6, 6 runs (100 atoms): 1,147 to 1,335 s each on 4 vCPUs (AMD EPYC).", "r²SCAN+rVV10 relaxation in VASP, 6 runs (100 atoms): 540 to 1,270 s each on 16 vCPUs (AMD EPYC, Intel Xeon).", "r²SCAN response to a field in VASP, 4 runs (100 atoms): 925 to 2,789 s each on 16 vCPUs (AMD EPYC, Intel Xeon).", "r²SCAN+rVV10 force constants in VASP, 4 runs (100 atoms): 480 to 685 s each on 16 vCPUs (AMD EPYC, Intel Xeon).", "r²SCAN+rVV10 elastic constants in VASP, 6 runs (100 atoms): 755 to 1,058 s each on 16 vCPUs (AMD EPYC, Intel Xeon).", "HSE06 levels in VASP, 4 runs (100 atoms): 171 to 304 s each on 16 vCPUs (AMD EPYC, Intel Xeon).", "r²SCAN optical spectrum in VASP, 4 runs (100 atoms): 353 to 592 s each on 16 vCPUs (AMD EPYC, Intel Xeon)."]}